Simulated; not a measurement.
{"formula": "SrHfO3", "space_group": "P4mm", "property": "Bader charges", "method": {"name": "r²SCAN, with Bader's analysis of the density", "program": "our DFT code", "known_error": "In our tests on over 100 crystals, our DFT code's and VASP's mean charges of an element differed by 0.01 e in the median, and by about 0.3 e at most, in perchlorates, where our DFT code's match a calculation with all the electrons."}, "notes": ["A Bader charge is not an oxidation state: in a salt it's usually smaller, and in an alloy it also counts how the atoms share the space.", "Our own script averages the atoms' charges, and gives any maximum of the density on a bond between two like atoms of a non-metal or metalloid to those atoms.", "The values leave out spin–orbit coupling.", "The remaining notes are on the crystal's structure and ground state.", "The gap in r²SCAN is typically 20 to 30% too narrow, by our tests."], "caution": "The crystal's structure or ground state is in some doubt; see the notes after the results.", "structure": {"cell": {"a": 4.118, "c": 4.12}, "sites": [["Sr", "1a", 0, 0, 0], ["Hf", "1b", 0.5, 0.5, 0.4885], ["O", "1b", 0.5, 0.5, 0.9847], ["O", "2c", 0.5, 0, 0.4786]], "relaxed_in": "r²SCAN", "starting_structure": "a calculated one from the Materials Project"}, "values": {"mean_charges_e": {"Sr": 1.64, "Hf": 2.69, "O": -1.44}, "mean_basin_volumes_Å3": {"Sr": 17.3, "Hf": 9.5, "O": 14.4}}, "ground_state": {"method": "r²SCAN", "program": "our DFT code", "energy_above_hull_meV_per_atom": 39, "magnetic_order": "none"}, "notes_on_the_results": {"notes": ["The remaining notes are on the crystal's structure and ground state.", "The crystal lies 39 meV per atom above another structure of this formula, one from the Materials Project in space group Pnma."]}, "run_times": {"this_property": ["Our DFT code, r²SCAN single point with Bader charges (5 atoms, 588 k-points): 8 s on 4 vCPUs (AMD EPYC)."]}}